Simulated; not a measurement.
{"formula": "BaAgP", "space_group": "P2_13", "property": "band gap", "method": {"name": "HSE06, without phonons or spin–orbit coupling, but for the values that name the coupling", "program": "dft", "known_error": "In our tests on 80 compounds of Cu or Ag, HSE06 missed the measured gap by 0.35 eV on average, and was usually too narrow."}, "notes": ["HSE06's band edges were sought on its k-mesh, at points where the ground state's bands lie at or near their edges, and where its own levels pointed to a narrower gap. So a place that symmetry doesn't fix is usually taken from those bands, and is only rough.", "Coordinates of k are in the reciprocal axes of the conventional cell."], "values": {"band_gap_eV": 1.46, "gap_type": "indirect", "valence_top_at": "M", "conduction_bottom_at": "near k = (0.47, 0, 0)", "least_direct_gap_eV": 1.75, "least_direct_gap_at": "near k = (0.47, 0, 0.02)", "band_gap_with_spin_orbit_eV": 1.43}, "structure": {"cell": {"a": 6.825}, "sites": [["Ba", "4a", 0.0864, 0.0864, 0.0864], ["Ag", "4a", 0.3992, 0.3992, 0.3992], ["P", "4a", 0.8116, 0.8116, 0.8116]], "relaxed_in": "r²SCAN+rVV10", "starting_structure": "a calculated one from the Alexandria database"}, "ground_state": {"method": "r²SCAN+rVV10", "program": "dft", "energy_above_hull_meV_per_atom": 58, "band_gap_eV": 1.09, "magnetic_order": "none"}, "notes_on_the_results": {"notes": ["The gap with spin–orbit coupling is HSE06's, less the 0.03 eV that the coupling takes from the gap in r²SCAN on this structure.", "The remaining notes are on the crystal's structure and ground state.", "The crystal lies 58 meV per atom above another structure of this formula, a measured one (COD 7209317) in space group P6_3/mmc."]}, "run_times": {"this_property": ["HSE06 single point with band energies, 2 runs (12 atoms, 54 k-points): 12 s (bands at 1 k-point) and 22 s (bands at 5 k-points) on 16 vCPUs (AMD EPYC).", "r²SCAN single point, 2 runs (12 atoms): 9 s (32 k-points) and 21 s (128 k-points) on 4 vCPUs (Intel Xeon).", "r²SCAN single point with band energies, 5 runs (12 atoms, 32 k-points): from 24 s (bands at 10 k-points) to 43 s (bands at 31 k-points) on 4 vCPUs (Intel Xeon), summing to 2.7 min.", "r²SCAN+SOC single point with band energies (12 atoms, 32 k-points, with a search for the band edges over many further k-points): 26 s on 16 vCPUs (AMD EPYC).", "Together these used 29 vCPU-minutes.", "Of these, the runs added for a study of the band edges with spin–orbit coupling (methods run: r²SCAN, r²SCAN+SOC) used 20 vCPU-minutes.", "A calculation may also rest on runs that weren't added for it."]}}